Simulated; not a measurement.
{"formula": "Tl2ThI2Br4", "space_group": "C2/m", "property": "refractive index and optical absorption", "method": {"name": "r²SCAN with spin–orbit coupling, by independent particles, with the shift that would give HSE06's gap without the coupling, and without excitons, local fields or phonons", "program": "dft", "known_error": "In our tests it missed 15 measured gaps of compounds of Tl, Pb or Bi by 0.4 eV on average, mostly too low, and eight refractive indices were 4% too high."}, "notes": ["Each transition is smeared by 0.1 eV, which limits how well an onset is placed.", "In our tests on five halides of Tl or Pb, HSE06's gap with the coupling was 0.4 to 1.0 eV narrower than the measured one.", "The remaining notes are on the crystal's structure and ground state.", "Without spin–orbit coupling, the gap in r²SCAN+rVV10 of a halide of Tl or Pb is typically about 10% too narrow.", "With spin–orbit coupling a gap in r²SCAN+rVV10 is usually too narrow, so it needn't be nearer the real one than the gap without."], "structure": {"cell": {"a": 14.115, "b": 7.611, "c": 7.758, "beta": 124.8}, "sites": [["Tl", "4i", 0.2422, 0, 0.7925], ["Th", "2a", 0, 0, 0], ["I", "4i", 0.2583, 0, 0.358], ["Br", "8j", 0.0483, 0.2564, 0.796]], "relaxed_in": "r²SCAN+rVV10", "starting_structure": "a calculated one from the Alexandria database"}, "values": {"refractive_index_at_long_wavelengths": 2.08, "electronic_permittivity": 4.33, "refractive_index_at_589_nm": 2.17, "refractive_index_at_589_nm_by_polarisation": {"along b": 2.14, "perpendicular to the bc plane": 2.17, "along c": 2.19}, "birefringence_at_long_wavelengths": 0.041, "birefringence_at_589_nm": 0.051, "abbe_number": 17, "onset_of_direct_absorption_at_1_per_μm_eV": 4.04, "onset_above_band_gap_eV": 0.12, "onset_of_direct_absorption_at_10_per_μm_eV": 4.21, "direct_absorption_at_589_nm_per_μm": 0, "efficiency_of_an_ideal_solar_cell_0.5_μm_thick_by_direct_absorption_percent": 0.0}, "ground_state": {"method": "r²SCAN+rVV10", "program": "dft", "energy_above_hull_meV_per_atom": 46, "magnetic_order": "none"}, "notes_on_the_results": {"notes": ["Every transition is moved up by 0.64 eV, which without the coupling would make the least direct gap 4.42 eV, as in HSE06. The coupling narrows r²SCAN's least direct gap by 0.39 eV, to 3.39 eV, which the shift makes 4.03 eV. It narrows r²SCAN's band gap by 0.26 eV, and the same change turns the 4.18 eV in HSE06 into 3.93 eV.", "Some polarisation reaches 1 per μm at 4.03 eV, and at 4.14 eV all of them do, a spread of 0.11 eV. The first polarisation lies at 4° from c and the last nearly perpendicular to the bc plane, 87° apart.", "Up to 11 eV, the mean ε₂, smoothed by 0.1 eV, has peaks of 6.3 at 6.0 eV, 4.9 at 7.6 eV and 3.8 at 9.1 eV.", "Without the coupling, by the same functional and shift, absorption would reach 1 per μm at 4.45 eV, which is 0.27 eV above its band gap of 4.18 eV; the spread between polarisations would be 0.08 eV; the index at 589 nm would be 2.14; the Abbe number would be 19.0; a film's efficiency would be 0.0%."]}, "run_times": {"this_property": ["r²SCAN single point, 2 runs (9 atoms): 9 s (3×3×3 k-mesh) and 10 s (120 k-points) on 4 vCPUs.", "r²SCAN single point with band energies (9 atoms, 3×3×3 k-mesh, bands at 82 k-points): 12 s on 16 vCPUs (Intel Xeon).", "r²SCAN single point with band energies, 2 runs (9 atoms, 3×3×3 k-mesh): 7 s (bands at 22 k-points) and 7 s (bands at 17 k-points) on 4 vCPUs (AMD EPYC).", "HSE06 single point with band energies (9 atoms, 16 k-points, bands at 7 k-points): 28 s on 16 vCPUs (Intel Xeon).", "r²SCAN+SOC single point with band energies (9 atoms, 3×3×3 k-mesh, with a search for the band edges over many further k-points): 9 s on 16 vCPUs (Intel Xeon).", "r²SCAN+SOC single point with independent-particle optics (9 atoms, 48 k-points, 1,296-point k-mesh for the optics, 240 bands): 11 min on 16 vCPUs (Intel Xeon).", "r²SCAN single point with independent-particle optics (9 atoms, 48 k-points, 1,296-point k-mesh for the optics, 120 bands): 54 s on 16 vCPUs (Intel Xeon).", "r²SCAN single point with independent-particle optics (9 atoms, 48 k-points, 120 bands, k·p interpolation between the k-points): 36 s on 4 vCPUs (AMD EPYC).", "Together these used 3.6 vCPU-hours."]}}